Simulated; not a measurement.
{"formula": "BaLaCuS3", "space_group": "Pnma", "property": "spin–orbit splittings at the band edges", "method": {"name": "r²SCAN with spin–orbit coupling", "program": "dft", "known_error": "In our tests on 11 semiconductors with no atom heavier than tellurium, r²SCAN's split-off energies were typically 5% under the measured ones (in Carrier and Wei, arXiv:cond-mat/0403409), while its gaps are usually too narrow, and its spin splittings have had only one test against measurement (Sakano et al., arXiv:1205.3005)."}, "notes": ["The bands, and so the gap, were made self-consistent with spin–orbit coupling, with no atom moved.", "The crystal has an inversion, which with time reversal keeps every level twofold, so no band's spins are split.", "The remaining notes are on the crystal's structure and ground state.", "A crystal with this formula and space group has been made, but this one began from another, predicted structure, and needn't have the same arrangement of atoms.", "r²SCAN puts Cu's and Ag's filled d levels too high, so such a compound's gap is typically 0.6 to 1.1 eV too narrow, and can close."], "caution": "The crystal's structure or ground state is in some doubt; see the notes after the results.", "structure": {"cell": {"a": 9.167, "b": 4.178, "c": 15.4}, "sites": [["Ba", "4c", 0.0727, 0.25, 0.1984], ["La", "4c", 0.3016, 0.25, 0.9535], ["Cu", "4c", 0.1349, 0.25, 0.6336], ["S", "4c", 0.192, 0.25, 0.7807], ["S", "4c", 0.3426, 0.25, 0.546], ["S", "4c", 0.492, 0.25, 0.1041]], "relaxed_in": "r²SCAN", "starting_structure": "a calculated one from the Open Quantum Materials Database"}, "values": {"r²SCAN_gap_without_the_coupling_eV": 1.59, "r²SCAN_gap_with_the_coupling_eV": 1.58, "valence_top_at": "Γ", "conduction_bottom_at": "Γ", "valence_spin_splitting_meV": 0, "valence_spin_splitting_coefficient_α_eV_Å": 0, "conduction_spin_splitting_meV": 0, "conduction_spin_splitting_coefficient_α_eV_Å": 0}, "ground_state": {"method": "r²SCAN", "program": "dft", "energy_above_hull_meV_per_atom": 26, "magnetic_order": "none"}, "notes_on_the_results": {"notes": ["Without the coupling, neither edge is a threefold level that lies clear of the other bands, so no split-off energy is given.", "The remaining notes are on the crystal's structure and ground state.", "The crystal lies 26 meV per atom above another structure of this formula, one from the Materials Project in space group Pnma too but with its atoms arranged differently."]}, "run_times": {"this_property": ["r²SCAN+SOC single point with band energies (24 atoms, 16 k-points, with a search for the band edges over many further k-points): 81 s on 16 vCPUs (Intel Xeon)."]}}